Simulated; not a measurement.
{"formula": "Rb3MnF7", "space_group": "P4/mbm", "property": "refractive index and optical absorption", "method": {"name": "r²SCAN+U by independent particles, moved to HSE06's gap, without excitons, local fields, phonons or spin–orbit coupling", "program": "dft", "known_error": "We have no test on magnets, and in our tests on 54 other crystals with direct gaps over 1.2 eV, it missed the refractive index measured below the gap by 3% on average."}, "notes": ["In a magnet one shift for all transitions is crude, and those within an ion's own shell, which colour many such crystals, are missing.", "The onsets share the error of HSE06's gap. In our tests on 44 magnetic insulators of 3d metals, HSE06 missed the measured gap, mostly an edge of absorption, by 0.7 eV on average, and was usually too wide.", "The remaining notes are on the crystal's structure and ground state.", "In our tests on five chlorides and bromides, the gap in r²SCAN with a U was up to 1.5 eV too narrow. We have tested no fluoride, whose gap may be several eV too narrow.", "r²SCAN+U can choose the wrong magnetic order, or give one to a crystal that really has none."], "caution": "Some of these results are doubtful; see the notes after them.", "values": {"refractive_index_at_long_wavelengths": 1.53, "electronic_permittivity": 2.33, "refractive_index_at_589_nm": 1.54, "refractive_index_at_589_nm_by_polarisation": {"across c": 1.54, "along c": 1.55}, "birefringence_at_long_wavelengths": 0.005, "birefringence_at_589_nm": 0.005, "abbe_number": 47, "onset_of_direct_absorption_at_1_per_μm_eV": 5.07, "onset_above_band_gap_eV": 0.93, "onset_of_direct_absorption_at_10_per_μm_eV": 5.76, "direct_absorption_at_589_nm_per_μm": 0, "efficiency_of_an_ideal_solar_cell_0.5_μm_thick_by_direct_absorption_percent": 0.0}, "structure": {"cell": {"a": 7.989, "c": 5.881}, "sites": [["Rb", "2a", 0, 0, 0], ["Rb", "4h", 0.1897, 0.6897, 0.5], ["Mn", "2d", 0, 0.5, 0], ["F", "2b", 0, 0, 0.5], ["F", "4g", 0.1601, 0.6601, 0], ["F", "8k", 0.3881, 0.8881, 0.2207]], "relaxed_in": "r²SCAN+U (U = 1.7 eV on Mn)", "starting_structure": "a measured one from the Crystallography Open Database"}, "ground_state": {"method": "r²SCAN+U", "program": "dft", "energy_above_hull_meV_per_atom": 0, "magnetic_order": "ferromagnetic", "kind_of_order_is_decided_in_this_method": false}, "notes_on_the_results": {"notes": ["Every transition is moved up by 1.46 eV, which makes the least direct gap 4.16 eV, as in HSE06. That is also its band gap, to within 0.02 eV.", "The transition across r²SCAN+U's least direct gap, at Z, is forbidden or nearly so: its Kane energy 2|p|²/m is under 0.01 eV. The first transition at that point whose mean Kane energy is 1 eV or more lies 2.20 eV higher.", "Direct absorption that is under 1 per μm, but can still matter in a thick piece, begins at the least direct gap of 4.16 eV.", "Some polarisation reaches 1 per μm at 4.84 eV, but from 5.10 to 5.68 eV none does, and only at 5.73 eV do they all. By axis, it is first reached at 5.68 eV across c and 4.84 eV along c. In between, the strongest absorption falls back to 0.00 per μm, at 5.31 eV.", "Up to 11 eV, the mean ε₂, smoothed, has 5 peaks, of which the lowest in energy and the most prominent are 0.30 at 5.8 eV, 2.5 at 7.3 eV, 4.8 at 8.1 eV and 2.6 at 9.6 eV.", "A weaker band lies below the main absorption, and the onset at 1 per μm may be either's.", "The remaining notes are on the crystal's structure and ground state.", "The magnetic order is undecided, since the lowest states are too close to rank with confidence."]}, "run_times": {"this_property": ["HSE06 single point with band energies (22 atoms, 36 k-points, bands at 6 k-points, spin-polarised): 55 s on 16 vCPUs (AMD EPYC).", "r²SCAN+U single point with independent-particle optics, 2 runs (22 atoms, 128 k-points, spin-polarised): 37 s (1 k-point for the optics, 48 empty bands) and 6.8 min (86 empty bands) on 16 vCPUs (AMD EPYC).", "Together these used 2.2 vCPU-hours."]}}